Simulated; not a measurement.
{"subject": "Segregation of W in place of Al to the Σ5 (210)[001] symmetric tilt boundary of RuAl (CsCl type)", "series": ["Guests in place of Al at the Σ5 (210)[001] symmetric tilt boundary of RuAl (CsCl type), in which the guest changes", "W in place of Al at the grain boundaries of RuAl (CsCl type), in which the boundary changes"], "method": "Plane-wave PAW r²SCAN, at a cutoff of 450 eV, with no spin–orbit coupling, zero-point energy or entropy. The periodic cell has 204 sites and one guest for every 1.19 nm² of the boundary, 8.9 Å from its images. Its size is fixed, and its second boundary, whose atoms are held, is 11.6 Å away. The learned potential PET-MAD proposed forms at the boundary from 58 starts. r²SCAN relaxed 7 of those forms, mostly the likeliest to be lowest. The perfect crystal, in a cell of 128 sites, was searched likewise. Throughout, the perfect crystal included, the guest replaces one Al atom. It may prefer another sort of site, which isn't compared here. A guest beside a vacancy wasn't tried, and a large one may lie lower there. Relaxations ran to 0.015 eV/Å, looser than the program's default, on 3 k-points with a Gaussian smearing of 0.25 eV. Each energy is a single point on 20 k-points, at a smearing of 0.15 eV, with a search for lower electronic states, extrapolated to no smearing. In those the program solves a few k-points and interpolates to the rest, which isn't its default, and the search's trials take a coarser mesh. The other cells' meshes are about as dense. The other methods are such single points on r²SCAN's lowest structures, scaled to their own volume of RuAl: PBEsol (360 eV, lengths × 0.9975) and RPBE (360 eV, lengths × 1.0131). Neighbours are an element's atoms up to 1.25 times as far as its nearest. A Bader charge is left out where the program warned that the basins are ill-defined. A segregation energy is a form's energy less that of the guest's lowest form in the perfect crystal, so a negative one means that the boundary binds it. Whether the guest would dissolve or precipitate isn't tested.", "known_errors": "In our tests on 6 cases in conducting compounds, twice the area moved the lowest segregation energy by 0.03 eV on average (3% of the mean size, and at most 0.05 eV), and the change in the work of separation by 0.02 eV on average (2% of the mean size, and at most 0.03 eV). Harder searches on other potentials found a form over 0.05 eV lower, in the bulk or at the boundary, in 1 of 20 random cases, and on the faces in 1 of 20. The wider cells were of NiAl, RuAl and TiN, the searches were in those, ZrN and TaN, and neither had a silicide or an antisite.", "lab_check": "Too few measurements could be compared to pass or fail our segregation energies in conducting compounds. Against the only one, a loosely measured free energy in NiAl, r²SCAN bound the guest too strongly, by 438% of the measured size.", "clean_boundary": {"method": "r²SCAN", "crystal": "CsCl type", "sigma": 5, "disorientation_deg": 36.87, "energy_J_m2": 1.198, "excess_volume_A": 0.22, "work_of_separation_J_m2": 3.83, "roomiest_hole_radius_A": 2.08, "roomiest_hole_radius_in_the_bulk_A": 1.67, "repeat_in_coincidence_cells": 2, "found_by": "A search of 1,671 trials on interatomic potentials, ranked by the learned PET-MAD, varied the grains' slide, the boundary's number of atoms and its repeat, at the crystal's composition. r²SCAN relaxed the lowest candidates, and this is the lowest of those that ended soundly, or the simplest that ties with it."}, "in_the_perfect_crystal": [{"form": "in place of Al", "r²SCAN": {"site_without_the_guest": {"neighbours": "8 Ru at a mean 2.58 Å and 6 Al at a mean 2.98 Å", "Voronoi_volume_A3": 13.3}, "guest_to_neighbours_A": {"Ru": [2.59, 2.59, 2.59, 2.59, 2.59, 2.59, 2.59, 2.59], "Al": [3.0, 3.0, 3.0, 3.0, 3.0, 3.0]}, "guest_Voronoi_volume_A3": 13.5, "largest_move_of_the_host_A": 0.03, "guest_Bader_charge_e": 0.91}}], "at_the_boundary": [{"form": "in place of Al, 1.9 Å from the plane (the roomiest site)", "such_places_per_nm2": 2.51, "r²SCAN": {"site_without_the_guest": {"neighbours": "9 Ru at a mean 2.70 Å and 5 Al at a mean 3.03 Å", "Voronoi_volume_A3": 14.4}, "guest_to_neighbours_A": {"Ru": [2.56, 2.56, 2.65, 2.65, 2.68, 2.68, 2.72, 2.91, 2.91], "Al": [2.86, 2.98, 2.98, 3.12, 3.21]}, "guest_Voronoi_volume_A3": 14.4, "largest_move_of_the_host_A": 0.06, "guest_Bader_charge_e": 0.85, "segregation_energy_eV": 0.17}}, {"form": "in place of Al, 3.5 Å from the plane", "such_places_per_nm2": 2.51, "r²SCAN": {"site_without_the_guest": {"neighbours": "8 Ru at a mean 2.59 Å and 6 Al at a mean 2.99 Å", "Voronoi_volume_A3": 13.3}, "guest_to_neighbours_A": {"Ru": [2.54, 2.54, 2.58, 2.58, 2.62, 2.62, 2.64, 2.64], "Al": [2.89, 2.98, 3.0, 3.0, 3.03, 3.19]}, "guest_Voronoi_volume_A3": 13.5, "largest_move_of_the_host_A": 0.06, "segregation_energy_eV": 0.27}}, {"form": "in place of Al, 2.7 Å from the plane", "such_places_per_nm2": 2.51, "r²SCAN": {"site_without_the_guest": {"neighbours": "8 Ru at a mean 2.64 Å and 6 Al at a mean 2.92 Å", "Voronoi_volume_A3": 13.5}, "guest_to_neighbours_A": {"Ru": [2.55, 2.55, 2.55, 2.55, 2.65, 2.65, 2.77, 2.77], "Al": [2.78, 2.87, 2.96, 3.01, 3.01, 3.05]}, "guest_Voronoi_volume_A3": 13.6, "largest_move_of_the_host_A": 0.06, "guest_Bader_charge_e": 0.87, "segregation_energy_eV": 0.34}}, {"form": "in place of Al, 3.6 Å from the plane", "such_places_per_nm2": 2.51, "r²SCAN": {"site_without_the_guest": {"neighbours": "9 Ru at a mean 2.63 Å and 5 Al at a mean 2.98 Å", "Voronoi_volume_A3": 13.1}, "guest_to_neighbours_A": {"Ru": [2.5, 2.5, 2.53, 2.54, 2.62, 2.62, 2.65, 2.65], "Al": [2.86, 2.99, 3.0, 3.0, 3.11]}, "guest_Voronoi_volume_A3": 13.3, "largest_move_of_the_host_A": 0.07, "guest_Bader_charge_e": 0.9, "segregation_energy_eV": 0.46}}, {"form": "in place of Al, 2.7 Å from the plane", "such_places_per_nm2": 2.51, "r²SCAN": {"site_without_the_guest": {"neighbours": "8 Ru at a mean 2.71 Å and 6 Al at a mean 2.92 Å", "Voronoi_volume_A3": 14.1}, "guest_to_neighbours_A": {"Ru": [2.54, 2.54, 2.54, 2.54, 2.63, 2.63, 3.06, 3.06], "Al": [2.8, 2.87, 3.01, 3.01, 3.01, 3.02]}, "guest_Voronoi_volume_A3": 14.2, "largest_move_of_the_host_A": 0.07, "segregation_energy_eV": 0.54}}, {"form": "in place of Al, 2.1 Å from the plane", "such_places_per_nm2": 2.51, "r²SCAN": {"site_without_the_guest": {"neighbours": "8 Ru at a mean 2.64 Å and 6 Al at a mean 2.94 Å", "Voronoi_volume_A3": 13.7}, "guest_to_neighbours_A": {"Ru": [2.53, 2.53, 2.56, 2.56, 2.65, 2.66, 2.83, 2.83], "Al": [2.86, 2.87, 2.98, 3.0, 3.0, 3.08]}, "guest_Voronoi_volume_A3": 13.8, "largest_move_of_the_host_A": 0.07, "segregation_energy_eV": 0.56}}, {"form": "in place of Al, 0.3 Å from the plane (the tightest site)", "such_places_per_nm2": 2.51, "r²SCAN": {"site_without_the_guest": {"neighbours": "6 Ru at a mean 2.45 Å and 6 Al at a mean 2.90 Å", "Voronoi_volume_A3": 12.8}, "guest_to_neighbours_A": {"Ru": [2.46, 2.46, 2.48, 2.48, 2.56, 2.56], "Al": [2.82, 2.83, 2.87, 2.93, 2.93, 3.02]}, "guest_Voronoi_volume_A3": 13.6, "largest_move_of_the_host_A": 0.14, "segregation_energy_eV": 1.4}}], "lowest_form": {"segregation_energy_eV": {"r²SCAN": 0.17, "PBEsol": 0.07, "RPBE": 0.12}, "agreement": "The methods agree on the sign. In r²SCAN, PBEsol and RPBE the guest prefers the bulk. They span 0.10 eV, or 59% of the largest."}, "cohesion": {"method": "The cell is parted at the weakest cut that was found for the clean boundary (others may be as weak) by 13 Å of vacuum, with a dipole correction, and relaxed. The change in the work of separation is the guest's energy on the faces less that in its lowest form at the boundary (Rice and Wang's measure), so a positive one strengthens it and a negative one embrittles it. This is ideal brittle parting, with no plasticity, and it matters only as far as the guest gathers there. r²SCAN relaxed 3 of the potential's forms on the faces.", "lab_check": "Too few measurements could be compared to pass or fail our changes to cohesion in conducting compounds. r²SCAN had the right sign for 0 of 2 guests that mechanical tests find to strengthen NiAl's boundaries, or for 2 of 2 with the guest left where the cut finds it. No other compound was checked.", "doubts": ["Some of these results are doubtful; see the notes after them."], "with_the_guest_in_its_lowest_form_on_or_just_under_either_face": {"form": "in place of Al, 2.5 Å beneath the outermost plane of a face that ends in Al", "r²SCAN": {"site_without_the_guest": {"neighbours": "8 Ru at a mean 2.60 Å and 6 Al at a mean 2.94 Å", "Voronoi_volume_A3": 13.2}, "guest_to_neighbours_A": {"Ru": [2.56, 2.56, 2.58, 2.58, 2.6, 2.6, 2.66, 2.66], "Al": [2.83, 2.95, 2.96, 3.0, 3.0, 3.1]}, "guest_Voronoi_volume_A3": 13.4, "largest_move_of_the_host_A": 0.09, "guest_Bader_charge_e": 0.93, "change_in_work_function_eV": 0.01, "segregation_energy_eV": 0.21}, "change_in_work_of_separation_eV_per_guest": {"r²SCAN": 0.04, "PBEsol": 0.09, "RPBE": 0.05}, "at_this_coverage": {"r²SCAN": {"J_m2": 0.01, "percent_of_the_clean_work": 0.1}}, "agreement": "In PBEsol it raises the work of separation of the boundary. In r²SCAN and RPBE the value is within 0.05 eV of zero. They span 0.05 eV, or 56% of the largest."}, "with_the_guest_left_where_that_cut_finds_it": "That cut misses the guest, which stays 2.5 Å under a face.", "notes_on_the_results": {"doubts": ["In r²SCAN, on the faces, the cell without the guest is magnetic, which may be an artefact."]}}, "structure": {"about": "The lowest form at the boundary, relaxed in r²SCAN, in Å, from the guest outwards. The boundary is normal to z.", "cell": [[8.949, 0.0, 0.0], [0.0, 13.341, 0.0], [0.0, 0.0, 23.119]], "atoms": "W 0.00 0.00 0.00; Ru -1.52 -1.89 -0.81; Ru 1.52 -1.89 -0.81; Ru -1.50 0.75 -2.05; Ru 1.50 0.75 -2.05; Ru -1.49 2.18 0.47; Ru 1.49 2.18 0.47; Ru 0.00 -2.44 1.19; Al 0.00 1.69 2.31; Ru 1.49 -0.29 2.48; Ru -1.49 -0.29 2.48; Al -2.98 0.05 0.11; Al 2.98 0.05 0.11; Al 0.00 -1.16 -2.90; Al 0.00 2.82 -1.55; Ru -3.00 -2.50 1.18; Ru 3.00 -2.50 1.18; Al -3.00 1.69 2.30; Al 3.00 1.69 2.30; Al 0.00 -2.10 3.59; Al 0.00 -3.86 -1.64; Al -2.99 -1.16 -2.91; Al 2.99 -1.16 -2.91; Al 0.00 1.46 -4.09; Al 0.00 4.24 1.01; Al -2.98 2.82 -1.55; Al 2.98 2.82 -1.55; Al 0.00 0.48 4.68; Ru -1.48 -4.46 0.35; Ru 1.49 -4.46 0.35; Ru -4.47 -1.88 -0.81; Ru 1.49 -3.15 -3.54; Ru -1.49 -3.15 -3.54; Ru -4.47 0.74 -2.04; Ru -1.49 2.53 4.03; Ru 1.50 2.53 4.03; Ru -4.47 2.19 0.45; Al -2.97 -2.10 3.58; Al 2.98 -2.10 3.58; Ru -1.49 -0.48 -4.87; Ru 1.49 -0.48 -4.87; Ru -1.49 4.84 -0.86; Ru 1.49 4.84 -0.86; Ru -4.47 -0.30 2.51; Ru -1.49 3.46 -3.51; Ru 1.49 3.46 -3.51; Al -3.00 -3.87 -1.64; Al 3.00 -3.88 -1.64; Al -3.00 1.46 -4.10; Al 3.00 1.46 -4.10; Al -3.00 4.26 1.01; Al 3.00 4.25 1.01; Al 0.00 -5.11 2.20; Al -2.98 0.48 4.69; Al 2.98 0.48 4.69; Ru -1.49 -1.47 5.43; Ru 1.49 -1.47 5.43; Al 0.00 4.58 3.60; Ru -1.49 -4.19 3.94; Ru 1.49 -4.19 3.94; Al 0.00 -2.45 -5.54; Al 0.00 5.49 -2.90; Al -2.98 -5.10 2.20; Al 2.98 -5.10 2.20; Ru -4.47 -4.48 0.35; Ru -1.49 -5.87 -2.16; Ru 1.49 -5.87 -2.16; Ru -4.47 -3.15 -3.55; Ru -4.47 2.53 4.04; Al -2.98 4.58 3.60; Al 2.99 4.58 3.60; Al 0.00 -6.57 -0.14; Ru -4.47 -0.49 -4.88; Al 0.00 -5.20 -4.15; Ru -4.47 4.85 -0.87; Ru -4.47 3.48 -3.51; Ru -1.49 2.14 -6.14; Ru 1.49 2.14 -6.14; Ru -1.49 6.16 2.16; Ru 1.49 6.16 2.16; Al -2.98 -2.45 -5.54; Al 2.98 -2.45 -5.54; Al 0.00 3.20 6.07; Al 0.00 0.21 -6.86; Al -2.97 5.49 -2.90; Al 2.98 5.49 -2.90; Al 0.00 4.17 -5.50; Ru -1.49 1.20 6.67; Ru 1.49 1.20 6.67; Al 0.00 -3.51 6.02; Ru -4.47 -1.47 5.42; Al -2.97 -6.57 -0.14; Al 2.98 -6.57 -0.14; Ru -4.47 -4.18 3.94; Al -2.98 -5.20 -4.15; Al 2.98 -5.20 -4.15; Al 0.00 -0.77 7.41; Al -2.98 0.21 -6.86; Al 2.98 0.21 -6.86; Al -2.98 3.20 6.07; Al 2.98 3.20 6.07; Al -2.98 4.18 -5.50; Al 2.98 4.18 -5.50; Al -2.98 -3.51 6.02; Al 2.99 -3.51 6.02; Ru -1.49 5.24 5.43; Ru 1.49 5.24 5.43; Ru -4.47 -5.88 -2.17; Ru -1.49 -4.49 -6.13; Ru 1.49 -4.49 -6.13; Al 0.00 -6.17 4.70; Ru -4.47 2.15 -6.15; Ru -4.47 6.17 2.16; Ru -1.49 -1.77 -7.61; Ru 1.49 -1.77 -7.61; Ru -1.49 6.17 -4.89; Ru 1.49 6.17 -4.89; Al -2.98 -0.77 7.41; Al 2.99 -0.77 7.41; Ru -4.47 1.21 6.68; Al -2.98 -6.16 4.70; Al 2.99 -6.16 4.70; Al 0.00 2.81 -7.97; Ru -1.49 -2.81 8.02; Ru 1.49 -2.81 8.02; Ru -1.49 -5.47 6.68; Ru 1.49 -5.47 6.68; Ru -4.47 5.24 5.43; Ru -4.47 -4.49 -6.14; Al 0.00 -3.85 -7.97; Al 0.00 1.87 8.67; Al -2.98 2.81 -7.97; Al 2.98 2.81 -7.97; Ru -4.47 -1.77 -7.61; Ru -4.47 6.17 -4.89; Ru 1.49 3.90 8.05; Ru -1.49 3.90 8.05; Ru -1.49 4.86 -7.54; Ru 1.49 4.86 -7.55; Al -2.98 -3.85 -7.97; Al 2.98 -3.85 -7.97; Al -2.98 1.87 8.67; Al 2.98 1.87 8.67; Al 0.00 -0.86 -9.36; Al 0.00 -6.43 -6.88; Ru -1.49 -0.10 9.40; Ru 1.49 -0.10 9.40; Al 0.00 5.93 7.49; Ru -1.49 1.22 -9.41; Ru 1.49 1.22 -9.41; Ru -4.47 -2.81 8.01; Ru -4.47 -5.47 6.68; Al -2.98 -0.86 -9.36; Al 2.98 -0.86 -9.36; Al -2.98 -6.43 -6.88; Al 2.98 -6.43 -6.88; Al 0.00 -4.80 8.66; Ru -4.47 3.90 8.05; Al -2.98 5.93 7.49; Al 2.98 5.93 7.49; Ru -4.47 4.86 -7.55; Al 0.00 -2.13 9.93; Al -2.98 -4.80 8.66; Al 2.98 -4.80 8.66; Ru -4.47 -0.10 9.40; Ru -4.47 1.22 -9.41; Al -2.98 -2.13 9.93; Al 2.98 -2.13 9.93; Ru -1.49 -5.64 -9.07; Ru 1.49 -5.64 -9.07; Al 0.00 5.71 -9.28; Ru 0.00 -3.46 -10.37; Al 0.00 4.55 10.00; Al 0.00 3.14 -10.56; Ru -1.49 2.52 10.69; Ru 1.49 2.52 10.69; Al -2.98 5.71 -9.28; Al 2.98 5.71 -9.28; Ru -2.98 -3.46 -10.37; Ru 2.98 -3.46 -10.37; Al -2.98 4.55 10.00; Al 2.98 4.55 10.00; Ru -1.49 -1.49 -11.21; Ru 1.49 -1.49 -11.21; Al -2.98 3.14 -10.56; Al 2.98 3.14 -10.56; Al 0.00 0.61 11.42; Ru -4.47 -5.64 -9.07; Ru -1.49 -4.10 10.77; Ru 1.49 -4.10 10.77; Ru 1.49 6.64 9.52; Ru -1.49 6.64 9.52; Al -2.98 0.61 11.42; Al 2.98 0.61 11.43; Ru -4.47 2.52 10.69; Ru -4.47 -1.49 -11.21; Ru -1.49 5.19 -11.11; Ru 1.49 5.19 -11.11; Ru -4.47 -4.10 10.77; Ru -4.47 6.64 9.52; Al 0.00 -6.02 -11.47; Ru -4.47 5.19 -11.11; Al -2.98 -6.02 -11.47; Al 2.98 -6.02 -11.47"}, "run_times": ["relaxations with the learned potential PET-MAD, which propose the guest's sites, 3 runs (128 to 204 atoms): 54 to 160 s each on 16 vCPUs (AMD EPYC, Intel Xeon).", "r²SCAN relaxation, 11 runs (128 to 204 atoms): 93 to 1,058 s each on 8 vCPUs (AMD EPYC, AMD EPYC 9755, Intel Xeon).", "r²SCAN single point, with a search for lower electronic states, in the DFT code, 2 runs (128 to 204 atoms): 162 to 933 s each on 16 vCPUs (AMD EPYC).", "r²SCAN single point, with a search for lower electronic states, in the DFT code, 2 runs (128 to 204 atoms): 51 to 294 s each on one H200.", "PBEsol stresses of the perfect crystal, for its lattice, in the DFT code (2 atoms): 5 s on 16 vCPUs (AMD EPYC).", "PBEsol single point, with a search for lower electronic states, in the DFT code, 3 runs (128 to 204 atoms): 17 to 41 s each on one H200.", "RPBE stresses of the perfect crystal, for its lattice, in the DFT code (2 atoms): 5 s on 16 vCPUs (AMD EPYC).", "RPBE single point, with a search for lower electronic states, in the DFT code, 5 runs (128 to 204 atoms): 21 to 54 s each on one H100.", "r²SCAN single point, with a search for lower electronic states, in the DFT code, 8 runs (204 atoms): 45 to 146 s each on one H100.", "PBEsol single point, with a search for lower electronic states, in the DFT code, 3 runs (204 atoms): 33 to 46 s each on one H100.", "PBEsol single point, with a search for lower electronic states, in the DFT code (204 atoms): 368 s on 16 vCPUs (AMD EPYC).", "RPBE single point, with a search for lower electronic states, in the DFT code (204 atoms): 416 s on 16 vCPUs (Intel Xeon).", "r²SCAN relaxation (204 atoms): 2,306 s on 16 vCPUs (AMD EPYC).", "r²SCAN relaxation, 4 runs (204 atoms): 43 to 66 s each on one H100.", "r²SCAN single point, with a search for lower electronic states, in the DFT code, 2 runs (204 atoms): 1,743 to 2,676 s each on 32 vCPUs (AMD EPYC, Intel Xeon 6975P-C).", "RPBE single point, with a search for lower electronic states, in the DFT code (204 atoms): 46 s on one H200."]}